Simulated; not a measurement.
{"formula": "La8RuRh2Pt", "space_group": "P2/m", "property": "electric field gradients and quadrupole couplings", "method": {"name": "r²SCAN", "program": "dft", "known_error": "These runs use's own PAW data, which differ from the ground state's."}, "notes": ["The gradients are for atoms at rest. Vzz is the tensor's principal value of largest size. A coupling is the size of eQVzz/h, for the isotope's tabulated quadrupole moment Q (Stone, IAEA, INDC(NDS)-0833, 2021). A site's number counts its element's sites in the structure's order.", "Spin–orbit coupling is left out, which can move the gradients at and beside Pt. In our tests it moved some heavy elements' by next to nothing, and Bi's in Bi₂Se₃ by over half.", "We haven't compared a gradient at Pt with measurement, so the known error doesn't cover it."], "caution": "Some of these results are doubtful; see the notes after them.", "structure": {"cell": {"a": 6.802, "b": 8.594, "c": 6.838, "beta": 90.04}, "sites": [["La", "2m", 0.2758, 0, 0.6705], ["La", "2n", 0.2831, 0.5, 0.663], ["La", "4o", 0.2205, 0.2405, 0.1686], ["Ru", "1a", 0, 0, 0], ["Rh", "2l", 0.5, 0.2501, 0.5], ["Pt", "1b", 0, 0.5, 0]], "relaxed_in": "r²SCAN", "starting_structure": "a calculated one from the Alexandria database"}, "values": {"sites": {"La1": {"Vzz_1e21_V_per_m2": 4.89, "asymmetry": 0.29, "isotope": "139La", "quadrupole_coupling_size_MHz": 24.3, "highest_NQR_line_MHz": 5.17}, "La2": {"Vzz_1e21_V_per_m2": 6.2, "asymmetry": 0.44, "isotope": "139La", "quadrupole_coupling_size_MHz": 30.9, "highest_NQR_line_MHz": 6.48}, "La3": {"Vzz_1e21_V_per_m2": 5.31, "asymmetry": 0.82, "isotope": "139La", "quadrupole_coupling_size_MHz": 26.4, "highest_NQR_line_MHz": 5.25}, "Ru": {"Vzz_1e21_V_per_m2": -5.33, "asymmetry": 0.48, "isotope": "101Ru", "quadrupole_coupling_size_MHz": 59.3, "highest_NQR_line_MHz": 17.1}, "Rh": {"Vzz_1e21_V_per_m2": 5.5, "asymmetry": 0.9}, "Pt": {"Vzz_1e21_V_per_m2": 16.4, "asymmetry": 0.55, "Vzz_axis": "along b"}}}, "ground_state": {"method": "r²SCAN", "program": "dft", "energy_above_hull_meV_per_atom": 38, "magnetic_order": "none"}, "notes_on_the_results": {"notes": ["By Löwdin's projections in the DFT code, Pt's d orbitals hold 8.95 electrons, and dxy + dx²−y² − (dxz + dyz)/2 − dz² is +0.01, with z along the axis of Vzz. These counts move charge from anions to cations, so they compare only between sites with like neighbours, and to about 0.03 electron. A positive imbalance makes Vzz more positive, but uneven p orbitals, which aren't counted, often outweigh it.", "The gradient at Pt is what is left of large parts that cancel.", "At La1, La2, La3, Ru and Rh, a coarser mesh of k-points may change the gradient by up to a quarter, or by 0.04 × 10²¹ V/m² where it is small.", "Where the asymmetry is near 1, Vzz's sign and axis say little."]}, "run_times": {"this_property": ["r²SCAN single point with electric field gradients (12 atoms, 490 k-points): 5.8 min on 4 vCPUs (Intel Xeon).", "r²SCAN single point with electric field gradients on a coarser k-mesh as a check (12 atoms, 200 k-points): 69 s on 4 vCPUs (Intel Xeon).", "r²SCAN single point (12 atoms, 200 k-points): 22 s on 16 vCPUs (AMD EPYC).", "Together these used 33 vCPU-minutes."]}}